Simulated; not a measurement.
{"formula": "YCuS2", "space_group": "P-42_1m", "property": "Bader charges", "method": {"name": "r²SCAN, with Bader's analysis of the density", "program": "our DFT code", "known_error": "In our tests on over 100 crystals, our DFT code's and VASP's mean charges of an element differed by 0.01 e in the median, and by about 0.3 e at most, in perchlorates, where our DFT code's match a calculation with all the electrons."}, "notes": ["A Bader charge is not an oxidation state: in a salt it's usually smaller, and in an alloy it also counts how the atoms share the space.", "Our own script averages the atoms' charges, and gives any maximum of the density on a bond between two like atoms of a non-metal or metalloid to those atoms.", "The remaining notes are on the crystal's structure and ground state.", "r²SCAN puts Cu's and Ag's filled d levels too high, so such a compound's gap is typically 0.6 to 1.1 eV too narrow, and can close."], "caution": "The crystal's structure or ground state is in some doubt; see the notes after the results.", "structure": {"cell": {"a": 6.247, "c": 4.205}, "sites": [["Y", "2c", 0, 0.5, 0.2781], ["Cu", "2a", 0, 0, 0], ["S", "4e", 0.1999, 0.6999, 0.7779]], "relaxed_in": "r²SCAN", "starting_structure": "a calculated one from the Alexandria database"}, "values": {"mean_charges_e": {"Y": 2.03, "Cu": 0.48, "S": -1.26}, "mean_basin_volumes_Å3": {"Y": 14.1, "Cu": 15.0, "S": 26.5}}, "ground_state": {"method": "r²SCAN", "program": "our DFT code", "energy_above_hull_meV_per_atom": 46, "magnetic_order": "none"}, "notes_on_the_results": {"notes": ["The remaining notes are on the crystal's structure and ground state.", "The crystal lies 46 meV per atom above another structure of this formula, one from the Materials Project in space group Pnma."]}, "run_times": {"this_property": ["Our DFT code, r²SCAN single point with Bader charges (8 atoms, 216 k-points): 26 s on 4 vCPUs (Intel Xeon)."]}}